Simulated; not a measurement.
{"formula": "FrKNaBi", "space_group": "P-3m1", "property": "band gap", "method": {"name": "HSE06, without phonons or spin–orbit coupling, but for the values that name the coupling", "program": "dft", "known_error": "In our tests on 27 semiconductors to which it gave under 1 eV, HSE06 missed the measured gap by 0.2 eV on average."}, "notes": ["The change that spin–orbit coupling makes to the gap is from HSE06 made self-consistent with it.", "In our tests on 16 gaps under 4 eV, HSE06 with the coupling was 0.2 eV narrower than measured on average, and it can be 1 eV narrower in an ionic crystal.", "The remaining notes are on the crystal's structure and ground state.", "Nearly all the compounds of Fr from which the hull is built are copies of like elements' compounds, so a missing competing phase is likelier than usual."], "caution": "Some of these results are doubtful; see the notes after them.", "values": {"band_gap_eV": 0.34, "gap_type": "direct", "valence_top_at": "Γ", "conduction_bottom_at": "Γ", "least_direct_gap_eV": 0.34, "band_gap_with_spin_orbit_eV": 0.0}, "structure": {"cell": {"a": 5.763, "c": 12.229}, "sites": [["Fr", "2d", "1/3", "2/3", 0.0976], ["K", "2d", "1/3", "2/3", 0.4212], ["Na", "2c", 0, 0, 0.2862], ["Bi", "2d", "1/3", "2/3", 0.724]], "relaxed_in": "r²SCAN+rVV10", "starting_structure": "a guess, made by putting other elements into another crystal's structure, with its cell estimated from like compounds, by learned potentials and a fit to DFT's volumes"}, "ground_state": {"method": "r²SCAN+rVV10", "program": "dft", "energy_above_hull_meV_per_atom": 11, "band_gap_eV": 0.25, "band_gap_with_spin_orbit_eV": 0.0, "magnetic_order": "none"}, "notes_on_the_results": {"notes": ["With the coupling, any gap is under 0.05 eV."]}, "run_times": {"this_property": ["HSE06 single point with band energies, 3 runs (8 atoms, 75 k-points): from 24 s (bands at 4 k-points) to 28 s (bands at 6 k-points) on 32 vCPUs (Intel Xeon), summing to 79 s.", "HSE06 single point with band energies, 5 runs (8 atoms): from 21 s (18 k-points, bands at 4 k-points) to 32 s (36 k-points, bands at 4 k-points) on 16 vCPUs (Intel Xeon), summing to 2.2 min.", "HSE06+SOC single point with band energies (8 atoms, 36 k-points, bands at 2 k-points): 39 min on 32 vCPUs (Intel Xeon).", "Together these used 22 vCPU-hours."]}}